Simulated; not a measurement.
{"formula": "Ca2Rh3AuSn4", "space_group": "P-4m2", "property": "orbital make-up of the electronic states", "method": {"name": "r²SCAN, with Löwdin's projections of the states", "program": "our DFT code", "known_error": "In our tests on 61 crystals, our DFT code and VASP agreed within 0.05 eV on a centre and 1 point on a share nine times in ten, but another choice of orbitals often changes a share by 10 to 60% of itself, and typically moves a centre by 0.1 eV, or by 0.3 for an early metal's d and 0.7 for a metal's p."}, "notes": ["Our DFT code projects the states on free atoms' orbitals, made orthogonal by Löwdin's method, and our own script averages over energy, so counts and shares are approximate.", "A shell's centre is the mean energy of the middle 80% of its filled states, over all its element's atoms, and its marks are the means around their 10% and 90% points. Its count includes its share of the bonds, so a formally empty shell has one too.", "Energies are from the Fermi level, and states are counted down to −12 eV, or −17 for Sn 5s and Sn 5p. A shell may have gaps between its marks, so its centre is a mean and needn't be a level. Weight in a distant band can pull a mark far out, and the centre too.", "Densities of states are of both spins, and are converged to about 5%, except beside narrow peaks and in dips. Those at the Fermi level are averaged over about 0.1 eV, so beside a steep edge they take in its tail.", "The rest of the states lies in shells that aren't named, such as most elements' outer s, or in no orbital, as between the atoms. Most metals' empty p shells aren't projected on, so their neighbours' counts and shares take in part of that weight.", "The empty d shell of Ca is projected on for the shares, and not for the counts.", "The d shell of Ca is wide enough to take in part of the neighbours' states, so its weight at the Fermi level can be too high.", "These states are calculated without spin–orbit coupling, which would split Au 5d and Sn 5p."], "values": {"filled_shells": {"Rh 4d": {"electrons_per_atom": 8.6, "centre_eV": -2.31, "lower_mark_eV": -4.0, "upper_mark_eV": -0.9}, "Au 5d": {"electrons_per_atom": 9.6, "centre_eV": -5.3, "lower_mark_eV": -6.2, "upper_mark_eV": -3.7}, "Sn 5s": {"electrons_per_atom": 1.5, "centre_eV": -7.86, "lower_mark_eV": -9.6, "upper_mark_eV": -3.0}, "Sn 5p": {"electrons_per_atom": 2.9, "centre_eV": -3.15, "lower_mark_eV": -6.1, "upper_mark_eV": -0.5}}, "states_at_the_fermi_level_per_eV_per_atom": 0.58, "mean_states_per_eV_per_atom_in_ranges_from_the_fermi_level": {"−1.5 to 0 eV": 0.57, "−0.3 to 0 eV": 0.65, "0 to 0.3 eV": 0.56, "0 to 1.5 eV": 0.43}, "shares_at_the_fermi_level_percent": {"Rh 4d": 36, "Sn 5p": 35, "Ca 3d": 15, "Sn 5s": 4, "Au 5d": 2, "the rest": 8}, "states_at_the_fermi_level_per_eV_per_atom_of_its_element": {"Ca 3d": 0.42, "Rh 4d": 0.69, "Au 5d": 0.13, "Sn 5s": 0.055, "Sn 5p": 0.51}}, "structure": {"cell": {"a": 4.526, "c": 10.742}, "sites": [["Ca", "2g", 0, 0.5, 0.248], ["Rh", "1a", 0, 0, 0], ["Rh", "2g", 0, 0.5, 0.6272], ["Au", "1b", 0.5, 0.5, 0], ["Sn", "1c", 0.5, 0.5, 0.5], ["Sn", "1d", 0, 0, 0.5], ["Sn", "2g", 0, 0.5, 0.8661]], "relaxed_in": "r²SCAN", "starting_structure": "a calculated one from the Alexandria database"}, "ground_state": {"method": "r²SCAN", "program": "our DFT code", "energy_above_hull_meV_per_atom": 90, "magnetic_order": "none"}, "notes_on_the_results": {"notes": ["Within 1.5 eV of the Fermi level the density of states, per eV and atom and averaged over about 0.1 eV, is highest (0.67) at −0.20 eV. Within 1.5 eV of the Fermi level it is lowest (0.33) at +1.45 eV."]}, "run_times": {"this_property": ["Our DFT code, r²SCAN single point with density of states, 2 runs (10 atoms, 256 k-points, 1,350-point k-mesh for the density of states): 38 s each on 16 vCPUs (AMD EPYC).", "Of these, the runs added for the analysis of the shells (methods run: r²SCAN) used 10 vCPU-minutes.", "Of these, the runs added for the analysis of the Fermi level (methods run: r²SCAN) used 10 vCPU-minutes.", "A calculation may also rest on runs that weren't added for it."]}}